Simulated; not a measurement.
{"material": "amorphous SiO₂/largely crystalline HfO₂ with an oxide layer of 75% Mo and 25% La", "family": "dipole layers between amorphous silica and largely crystalline hafnia", "design": {"dopant": "Mo", "codopant": "La", "share": 25}, "added_cations_1e14_per_cm2": {"La": 1.81, "Mo": 5.44}, "method": "Learned potentials made this structure. NEP89 quenched the two films, and PET-MAD relaxed them, and then, with every mass set to 25 u, melted the middle of the stack at 5000 K, held it at 3200 K for 4.5 ps, cooled it to 1400 K in 9 ps and then to 100 K, and relaxed it. r²SCAN at 500 eV (PAW, Γ point, dipole correction) then relaxed it for up to 12 steps, towards 0.12 eV/Å. Atoms tagged 0 stayed where the potentials put them, and those tagged 2 moved as one body. The undoped stacks' and crystalline oxides' values were calculated beforehand in the DFT code, with the same PAW files. A threshold shift is the vacuum step of a blank, which is the same stack with a layer of HfO₂, less this stack's.", "check_against_measurements": "This method missed its check: for six elements, differences between mean shifts were 0.32 V off, where 0.25 was allowed and predicting no change gives 0.44. That supports a large change's direction, and not its size. The other quantities are unchecked. No measured shift was compared for Mo.", "limits": "There is no silicon channel, gate metal or fixed charge, and the layer was put at the interface by hand. The potentials have no explicit long-range electrostatics. PET-MAD's energies favour large dipoles more than r²SCAN's do, so it probably exaggerates differences between layers. The slab's free faces can set its gap. The melt's height is fixed by an assumed volume for each oxide, which the added thickness mostly repeats.", "note": "This is one small glass. Its step scatters from glass to glass by 0.6 to 1.2 V, depending on the layer, so only the mean of many is a prediction. A state's shares are as the DFT code divides it among the atoms, and another division would give other shares.", "zero_of_the_shifts": "The blank only adds HfO₂ to HfO₂, which should shift nothing, yet its vacuum step lies 0.26 ± 0.05 V from that of the stack with no layer, for an unknown cause. So the zero of these shifts is unsure by about that much, and those from the blank were mostly more negative than the measured ones.", "threshold_shift_of_all_cells_V": {"mean": -0.326, "standard_error": 0.084, "cells": 125, "mean_from_the_stack_with_no_layer": -0.053}, "r2SCAN": {"vacuum_step_hafnia_less_silica_eV": -0.512, "slab_gap_eV": 2.248, "highest_filled_state_shares": {"Si": 0.0, "O": 0.96, "Hf": 0.04, "La": 0.0, "Mo": 0.0}, "lowest_empty_state_shares": {"Si": 0.0, "O": 0.35, "Hf": 0.05, "La": 0.0, "Mo": 0.59}, "threshold_shift_V": -0.45, "largest_force_left_eV_per_angstrom": 0.681, "dopants": {"La": {"effective_coordination_number": 5.18, "oxygen_bond_angstrom": 2.397, "share_of_its_oxygens_on_Si": 0.17, "share_of_its_oxygens_on_Hf": 0.42}, "Mo": {"effective_coordination_number": 3.99, "oxygen_bond_angstrom": 1.777, "share_of_its_oxygens_on_Si": 0.12, "share_of_its_oxygens_on_Hf": 0.5}}, "Si_O_Si_bridges": 45, "oxygens_on_one_Si": 6, "O_O_bonds": 0}, "structure_from_the_learned_potentials": {"cell_angstrom": [10.5, 10.5, 31.0], "elements": "Si O Si O O Si Si O Si O O O O Si O Si O O O O Si O Si O O Si Si Si O O O O Si O O Si O O O Si O O O Si O Si O O O O O O O Si Si O O O O O O O Si Si Si O Si O O Si O O Hf Hf Hf Hf Hf O O O Hf Hf O Hf Hf O O O O O O Hf O O O O O O Hf Hf O Hf O O O O O O Hf O O O Hf O Hf O Hf Hf O O O O O Hf O Hf O O O O O Hf Hf O Hf Hf O O O O O O O O O O O La O O O O O Mo O Mo La Mo O O O O O O O O O Mo O Mo O O Mo", "tags": "11110010100100000000010111100001010100101010001010110011000111111111001122212222211122112112121211111212111212122212112122121212122112212111212211111111111111111111111111111", "positions_angstrom": [[7.304, 4.828, 9.32], [4.811, 3.297, 12.594], [0.819, 9.372, 14.293], [1.826, 9.501, 13.04], [0.617, 8.298, 5.992], [5.634, 7.336, 8.672], [5.884, 4.261, 11.807], [6.863, 6.361, 9.122], [8.903, 8.154, 13.11], [8.092, 10.269, 8.068], [0.619, 5.64, 6.127], [4.83, 7.688, 10.02], [3.835, 1.949, 5.501], [0.667, 4.243, 6.957], [4.625, 6.351, 7.846], [8.202, 0.136, 6.473], [4.425, 3.103, 7.743], [7.179, 9.641, 5.661], [0.771, 4.534, 8.556], [8.822, 2.155, 8.702], [4.677, 1.736, 8.581], [6.254, 3.99, 10.248], [8.435, 2.931, 7.335], [1.501, 8.881, 10.465], [9.045, 1.917, 12.279], [3.99, 6.598, 10.913], [3.041, 1.063, 10.829], [1.352, 7.004, 6.587], [7.817, 1.752, 6.35], [5.42, 7.312, 5.5], [9.778, 3.491, 6.635], [8.963, 7.024, 11.93], [3.579, 0.453, 6.144], [10.315, 8.127, 13.953], [2.006, 3.444, 6.525], [2.542, 8.968, 11.719], [9.753, 10.49, 5.993], [1.272, 7.04, 8.221], [3.206, 7.531, 11.981], [5.799, 8.831, 6.066], [6.976, 5.535, 16.088], [2.869, 7.014, 6.039], [2.418, 1.794, 12.161], [7.788, 0.97, 9.116], [6.238, 1.427, 8.905], [0.658, 9.84, 6.489], [8.664, 4.925, 10.196], [2.009, 0.063, 5.934], [0.454, 6.039, 10.651], [0.725, 9.852, 8.098], [7.658, 0.516, 10.645], [10.102, 0.153, 10.486], [3.978, 0.544, 7.722], [3.627, 3.347, 6.347], [9.56, 5.64, 11.346], [1.881, 0.902, 9.741], [5.976, 8.555, 7.659], [4.214, 4.76, 5.748], [7.401, 4.099, 7.858], [5.352, 2.422, 15.734], [7.663, 7.873, 14.042], [4.114, 1.976, 10.089], [8.685, 3.315, 13.05], [1.388, 5.852, 9.352], [8.957, 0.45, 11.585], [5.053, 5.672, 11.74], [0.875, 10.149, 9.657], [9.731, 4.537, 12.585], [4.566, 9.791, 5.583], [4.319, 6.324, 6.243], [0.118, 0.273, 14.568], [2.916, 5.806, 9.958], [6.756, 4.464, 23.968], [9.344, 2.711, 25.067], [4.093, 9.713, 25.06], [3.018, 4.923, 18.849], [9.346, 9.71, 25.064], [8.197, 0.964, 25.492], [5.347, 6.212, 23.484], [2.625, 6.213, 23.679], [1.51, 4.464, 23.971], [5.187, 6.198, 21.295], [4.093, 1.164, 20.866], [0.559, 2.68, 18.216], [9.343, 6.209, 25.066], [5.387, 4.466, 25.443], [5.096, 10.084, 16.351], [0.467, 2.551, 16.2], [0.137, 7.966, 25.433], [4.007, 8.03, 21.605], [0.042, 6.852, 16.562], [1.51, 7.964, 23.963], [1.482, 1.526, 21.698], [8.195, 4.464, 25.495], [8.821, 9.735, 20.04], [0.136, 4.459, 25.441], [2.533, 3.31, 14.658], [8.405, 7.738, 18.079], [10.312, 2.762, 21.455], [3.163, 2.856, 21.591], [9.335, 1.647, 17.875], [6.759, 7.959, 23.965], [9.087, 6.538, 20.484], [2.623, 2.716, 23.683], [4.515, 7.64, 15.126], [10.352, 3.802, 19.702], [4.021, 4.5, 20.922], [0.098, 2.706, 23.485], [7.603, 0.775, 19.93], [7.877, 6.21, 23.673], [6.587, 7.987, 21.79], [5.344, 2.722, 23.484], [6.76, 0.964, 23.965], [2.622, 9.714, 23.672], [2.506, 7.827, 20.164], [5.386, 0.965, 25.432], [9.456, 1.274, 15.876], [5.144, 9.724, 21.331], [8.197, 7.956, 25.492], [6.591, 4.648, 21.828], [7.872, 2.715, 23.678], [2.946, 7.967, 25.49], [6.63, 6.183, 19.834], [4.093, 2.715, 25.069], [6.242, 9.511, 19.675], [1.507, 0.963, 23.965], [1.794, 8.878, 15.553], [2.946, 0.962, 25.491], [9.735, 9.625, 16.66], [0.095, 9.715, 23.479], [5.387, 7.964, 25.436], [7.716, 8.078, 20.06], [8.029, 4.645, 20.463], [2.946, 4.467, 25.5], [4.095, 6.214, 25.069], [0.283, 5.951, 21.367], [5.346, 9.709, 23.476], [1.55, 6.03, 19.79], [1.493, 4.227, 21.886], [9.404, 4.492, 21.981], [0.102, 6.209, 23.486], [8.454, 2.406, 20.711], [0.137, 0.959, 25.439], [7.869, 9.711, 23.683], [4.783, 4.533, 17.829], [3.381, 9.646, 19.586], [7.493, 0.578, 15.83], [0.486, 4.642, 15.39], [1.591, 4.358, 17.516], [2.917, 6.736, 17.315], [3.884, 1.283, 17.792], [0.87, 8.456, 18.804], [3.614, 10.134, 11.318], [5.929, 1.116, 16.644], [1.329, 0.803, 18.71], [10.103, 8.192, 17.596], [6.728, 8.341, 15.964], [3.011, 3.314, 13.01], [2.202, 4.627, 12.347], [7.228, 3.98, 12.676], [7.668, 4.394, 18.458], [3.992, 6.597, 19.621], [5.826, 7.163, 17.712], [8.826, 9.691, 12.555], [2.552, 2.877, 19.546], [6.629, 0.628, 21.715], [1.286, 7.708, 21.761], [3.034, 0.898, 19.203], [8.974, 3.015, 14.614], [2.9, 7.371, 15.696], [6.494, 1.471, 18.352], [2.23, 6.133, 14.678], [6.341, 5.453, 17.692]]}, "structure_after_r2SCAN": {"cell_angstrom": [10.5, 10.5, 31.0], "elements": "Si O Si O O Si Si O Si O O O O Si O Si O O O O Si O Si O O Si Si Si O O O O Si O O Si O O O Si O O O Si O Si O O O O O O O Si Si O O O O O O O Si Si Si O Si O O Si O O Hf Hf Hf Hf Hf O O O Hf Hf O Hf Hf O O O O O O Hf O O O O O O Hf Hf O Hf O O O O O O Hf O O O Hf O Hf O Hf Hf O O O O O Hf O Hf O O O O O Hf Hf O Hf Hf O O O O O O O O O O O La O O O O O Mo O Mo La Mo O O O O O O O O O Mo O Mo O O Mo", "tags": "11110010100100000000010111100001010100101010001010110011000111111111001122212222211122112112121211111212111212122212112122121212122112212111212211111111111111111111111111111", "positions_angstrom": [[7.289, 4.823, 9.32], [4.822, 3.312, 12.634], [0.695, 9.382, 14.259], [1.793, 9.467, 13.068], [0.617, 8.298, 5.992], [5.634, 7.336, 8.672], [5.874, 4.263, 11.804], [6.863, 6.361, 9.122], [8.784, 8.087, 13.139], [8.092, 10.269, 8.068], [0.619, 5.64, 6.127], [4.823, 7.699, 10.011], [3.835, 1.949, 5.501], [0.667, 4.243, 6.957], [4.625, 6.351, 7.846], [8.202, 0.136, 6.473], [4.425, 3.103, 7.743], [7.179, 9.641, 5.661], [0.771, 4.534, 8.556], [8.822, 2.155, 8.702], [4.677, 1.736, 8.581], [6.234, 3.981, 10.241], [8.435, 2.931, 7.335], [1.516, 8.866, 10.461], [9.005, 1.848, 12.309], [3.983, 6.612, 10.91], [3.006, 1.081, 10.848], [1.352, 7.004, 6.587], [7.817, 1.752, 6.35], [5.42, 7.312, 5.5], [9.778, 3.491, 6.635], [8.868, 6.939, 11.963], [3.579, 0.453, 6.144], [10.227, 8.126, 13.898], [2.006, 3.444, 6.525], [2.525, 8.968, 11.742], [9.753, 10.49, 5.993], [1.272, 7.04, 8.221], [3.218, 7.542, 11.99], [5.799, 8.831, 6.066], [6.067, 5.635, 16.369], [2.869, 7.014, 6.039], [2.403, 1.838, 12.17], [7.788, 0.97, 9.116], [6.238, 1.427, 8.905], [0.658, 9.84, 6.489], [8.666, 4.909, 10.161], [2.009, 0.063, 5.934], [0.427, 6.065, 10.641], [0.725, 9.852, 8.098], [7.634, 0.523, 10.636], [10.063, 0.058, 10.527], [3.978, 0.544, 7.722], [3.627, 3.347, 6.347], [9.544, 5.615, 11.332], [1.82, 0.91, 9.787], [5.976, 8.555, 7.659], [4.214, 4.76, 5.748], [7.401, 4.099, 7.858], [4.935, 2.389, 16.097], [7.595, 7.771, 14.132], [4.086, 1.965, 10.078], [8.689, 3.295, 13.005], [1.377, 5.86, 9.357], [8.898, 0.378, 11.61], [5.062, 5.683, 11.719], [0.853, 10.126, 9.674], [9.759, 4.461, 12.503], [4.566, 9.791, 5.583], [4.319, 6.324, 6.243], [-0.042, 0.274, 14.443], [2.906, 5.821, 9.956], [5.838, 4.413, 24.273], [8.426, 2.66, 25.371], [3.175, 9.662, 25.364], [2.278, 4.955, 19.262], [8.428, 9.659, 25.369], [7.279, 0.913, 25.797], [4.429, 6.16, 23.788], [1.707, 6.162, 23.984], [0.592, 4.413, 24.275], [4.314, 6.194, 21.64], [3.378, 1.19, 21.243], [0.109, 2.57, 18.339], [8.425, 6.158, 25.371], [4.469, 4.415, 25.748], [5.017, 9.993, 16.461], [0.395, 2.432, 16.268], [-0.781, 7.915, 25.737], [3.116, 7.941, 22.028], [-0.35, 6.867, 16.619], [0.592, 7.913, 24.268], [0.687, 1.494, 21.969], [7.277, 4.413, 25.799], [7.946, 9.58, 20.43], [-0.782, 4.408, 25.745], [2.46, 3.382, 14.663], [8.108, 7.922, 18.235], [9.528, 2.704, 21.685], [2.346, 2.809, 21.929], [8.969, 1.731, 17.716], [5.841, 7.908, 24.269], [8.178, 6.446, 20.685], [1.704, 2.665, 23.987], [4.228, 7.584, 15.246], [9.82, 3.486, 19.907], [3.106, 4.546, 21.267], [-0.82, 2.655, 23.789], [6.777, 0.611, 20.365], [6.959, 6.158, 23.977], [5.704, 7.913, 21.973], [4.426, 2.671, 23.788], [5.842, 0.912, 24.269], [1.704, 9.663, 23.976], [1.67, 7.856, 20.546], [4.468, 0.914, 25.736], [9.304, 1.279, 15.798], [4.303, 9.622, 21.662], [7.278, 7.905, 25.797], [5.693, 4.57, 22.166], [6.954, 2.664, 23.983], [2.028, 7.916, 25.794], [5.72, 5.983, 20.157], [3.175, 2.664, 25.374], [5.399, 9.539, 19.976], [0.589, 0.912, 24.27], [1.567, 8.923, 15.598], [2.028, 0.911, 25.795], [9.474, 9.68, 16.613], [-0.823, 9.664, 23.784], [4.469, 7.913, 25.74], [6.796, 7.954, 20.067], [7.118, 4.52, 20.816], [2.028, 4.416, 25.804], [3.177, 6.163, 25.373], [-0.609, 5.957, 21.634], [4.428, 9.658, 23.781], [0.731, 6.046, 20.096], [0.615, 4.198, 22.18], [8.57, 4.443, 22.168], [-0.816, 6.158, 23.79], [7.623, 2.374, 20.944], [-0.782, 0.908, 25.743], [6.951, 9.66, 23.987], [4.083, 4.646, 18.245], [2.68, 9.633, 20.103], [7.276, 0.79, 15.704], [0.357, 4.574, 15.57], [0.984, 4.392, 17.804], [2.488, 6.706, 17.35], [3.631, 1.05, 18.217], [0.423, 8.51, 18.922], [3.579, 10.156, 11.35], [5.798, 1.056, 16.738], [0.935, 0.718, 18.736], [9.746, 8.253, 17.617], [6.414, 8.101, 15.988], [3.009, 3.343, 13.037], [2.298, 4.671, 12.306], [7.243, 3.991, 12.636], [6.948, 4.399, 18.682], [3.187, 6.684, 19.895], [5.709, 7.363, 18.221], [8.631, 9.597, 12.524], [2.022, 2.795, 19.777], [5.766, 0.566, 22.092], [0.359, 7.705, 22.067], [2.54, 0.867, 19.471], [8.939, 3.074, 14.588], [2.575, 7.36, 15.755], [6.286, 1.292, 18.468], [1.906, 6.172, 14.673], [5.655, 5.484, 18.065]]}, "run_times": ["melt and quench of 2 cells with the learned potential PET-MAD, 64 runs (173 atoms): 2,351 to 5,609 s each on 4 vCPUs (AMD EPYC, Intel Xeon).", "r²SCAN relaxation, 127 runs (173 atoms): 161 to 933 s each on 16 vCPUs (AMD EPYC, Intel Xeon).", "HSE06 single point, 4 runs (173 atoms): 524 to 1,061 s each on 16 vCPUs (AMD EPYC, Intel Xeon)."]}